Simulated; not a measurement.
{"formula": "MgCuSn2As4", "space_group": "I-4", "property": "optical response and colour of a metal", "method": {"name": "r²SCAN+rVV10", "program": "dft", "known_error": "In our tests on 21 metals, its reflectance near 633 nm missed the measured one by 4 percentage points in the median, but by 19 to 28 in copper, TiN and AuAl₂, and in an earlier test by 38 in VN."}, "notes": ["The spectrum is that of independent particles, without local fields or spin–orbit coupling. The free electrons' damping isn't calculated, but taken as 0.1 eV. The transitions between bands are smeared by 0.1 eV, and their lifetimes, which would smooth peaks and dips, are left out.", "A reflectance is a flat surface's at normal incidence, and the colour is that of its mirror reflection in daylight. They and ε are means over polarisations. The film is free-standing and has that mean ε, and the sunlight is AM1.5G. The sphere is far smaller than the wavelength, and a value for a range is a mean over photon energy.", "The lowest plasmon is taken as the first energy at which ε₁ rises through zero with an ε₂ under 2, or under 5 if that zero is sharp. The strongest peak of energy loss can lie far higher. Over 8 eV ε₁ often grazes zero, so the plasmon can be many eV wide, and another zero could have counted. Its energy hasn't been tested against measurement."], "structure": {"cell": {"a": 5.882, "c": 11.766}, "sites": [["Mg", "2a", 0, 0, 0], ["Cu", "2c", 0, 0.5, 0.25], ["Sn", "2b", 0, 0, 0.5], ["Sn", "2d", 0, 0.5, 0.75], ["As", "8g", 0.2289, 0.2675, 0.1327]], "relaxed_in": "r²SCAN+rVV10", "starting_structure": "a calculated one from the Open Quantum Materials Database"}, "values": {"unscreened_plasma_energy_of_free_electrons_eV": 3.1, "least_unscreened_plasma_energy_over_polarisations_eV": 2.99, "polarisation_of_plasmon_and_onset": "none, as they are those of the mean ε", "lowest_plasmon_eV": 15.34, "interband_onset_eV": null, "reflectance_percent": {"450 nm": 33, "550 nm": 33, "633 nm": 35, "650 nm": 35}, "permittivity_at_633_nm": {"ε1": 8.6, "ε2": 8.8}, "interband_ε2": {"0.5 eV": 6.1, "0.75 eV": 10, "1 eV": 8.1, "1.25 eV": 4.1, "1.5 eV": 2.3, "2 eV": 8.5, "3 eV": 8.3, "5 eV": 11}, "colour_CIELAB": {"L*": 64, "a*": 1, "b*": 0, "C*": 1}, "sunlight_absorbed_by_an_opaque_piece_percent": 65, "daylight_through_a_10_nm_film_percent": 45, "width_of_hyperbolic_range_eV": 0.0, "absorption_of_a_small_sphere_in_water_um2_per_um3": {"400 to 700 nm": 11, "700 to 1350 nm": 8.5}, "mean_interband_ε2_from_800_to_2500_nm": 6.7}, "ground_state": {"method": "r²SCAN+rVV10", "program": "dft", "energy_above_hull_meV_per_atom": 63, "magnetic_order": "none"}, "notes_on_the_results": {"notes": ["The free electrons' plasma energy is 3.10 eV (3.1 across c and 3.0 along c). The mean ε₁ first rises through zero at 1.15 eV, but with an ε₂ of 6.1 that is too damped to count as a plasmon. The lowest zero that is sharp, or has little loss, is the plasmon at 15.34 eV.", "Up to 8 eV, the mean ε₂ of the transitions between bands has local peaks of 11 at 0.8 eV and 13 at 4.3 eV. It is already over 1 at 0.3 eV, the lowest energy that is looked at, so no onset is given. A clear window, in which it stays under 1 just above the plasmon, is looked for only where the plasmon lies under 5 eV.", "At 633 nm, depending on the polarisation, it reflects 35% across c and 33% along c, a contrast of 3 points by the unrounded values.", "Between 0.5 and 5 eV, a small sphere of it in water absorbs with its most prominent peak at 1.14 eV, where its cross-section for each volume is 15 μm² per μm³ and ε is −0.36 + 5.7i for the polarisation that absorbs most. By 5 eV that cross-section has risen further, to 45. The sphere's plasmon needs ε₁ near −3.5 and a small ε₂.", "From 4.63 eV to 5.00 eV, ε₁ is negative for one polarisation and positive for another, and that is the widest of several such stretches. But to count as hyperbolic it has to be larger in size than ε₂ in both, and no such range is 0.05 eV wide. Within that stretch it comes nearest at 4.92 eV, where ε is −0.55 + 12i across c and 0.50 + 11i along c."]}, "run_times": {"this_property": ["r²SCAN+rVV10 single point with independent-particle optics (8 atoms, 288 k-points, 144-point k-mesh for the optics, 116 bands, k·p interpolation between the k-points): 73 s on 4 vCPUs (AMD EPYC)."]}}